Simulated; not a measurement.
{"formula": "SrIn2O4", "space_group": "Pnma", "property": "relaxed structure and ground state", "method": {"name": "PBE", "program": "dft", "in_general": "The crystal is relaxed with density functional theory in a plane-wave PAW code, using PBE, a GGA functional, with spin. DFT starts from a learned potential's guess (PET-MAD or PET-OMat) where that lies near the starting structure, and from the starting structure too where the guess goes far. A few collinear magnetic orders are tried wherever a moment survives, and the relaxation keeps the starting symmetry unless such an order lowers it. All this is at 0 K, for perfectly ordered crystals, without zero-point energy, spin–orbit coupling, a Hubbard U or long-range dispersion forces."}, "values": {"volume_Å3_per_atom": 13.75, "density_g_per_cm3": 6.58, "formation_energy_eV_per_atom": -1.94, "band_gap_eV": 1.82, "least_direct_gap_eV": 1.87, "magnetic_order": "none"}, "structure": {"cell": {"a": 9.962, "b": 3.317, "c": 11.653}, "sites": [["Sr", "4c", 0.2439, 0.25, 0.1523], ["In", "4c", 0.0692, 0.25, 0.3886], ["In", "4c", 0.0814, 0.25, 0.8939], ["O", "4c", 0.0816, 0.25, 0.5743], ["O", "4c", 0.2937, 0.25, 0.8321], ["O", "4c", 0.3789, 0.25, 0.5221], ["O", "4c", 0.4761, 0.25, 0.2828]], "relaxed_in": "PBE", "starting_structure": "a measured one from the Crystallography Open Database", "before_relaxation": {"space_group": "Pnma", "cell": {"a": 9.809, "b": 3.265, "c": 11.449}, "sites": [["Sr", "4c", 0.2447, 0.25, 0.1528], ["In", "4c", 0.0708, 0.25, 0.3889], ["In", "4c", 0.0804, 0.25, 0.8936], ["O", "4c", 0.083, 0.25, 0.571], ["O", "4c", 0.296, 0.25, 0.827], ["O", "4c", 0.379, 0.25, 0.519], ["O", "4c", 0.477, 0.25, 0.278]]}}, "measured": ["Measured at an unlisted temperature: a = 9.809 Å, b = 3.265 Å and c = 11.449 Å (Zeitschrift für anorganische und allgemeine Chemie, 1973; COD 2002261). The relaxed volume is 5.0% larger. In the measured cell, the relaxed fractional coordinates put every atom within 0.07 Å of its measured place."], "notes_on_the_results": {"notes": ["Relaxed SrIn₂O₄: space group Pnma, 28 atoms in the primitive cell, 13.75 Å³ per atom, 6.58 g/cm³", "Neighbours: Sr has 8 O at 2.56 to 2.77 Å. In1 and In2 have 6 O at 2.17 to 2.28 Å [InO₆ octahedron, angles 81 to 105°]. O1, O2 and O3 have 3 In at 2.17 to 2.28 Å and 2 Sr at 2.56 to 2.70 Å. O4 has 3 In (2 at 2.18 and 1 at 2.20 Å) and 2 Sr at 2.77 Å. The shortest Sr–In distance is 3.26 Å, Sr–Sr 3.32 Å and In–In 3.32 Å.", "Formation energy: −1.940 eV per atom, from fcc Sr (space group Fm-3m), tetragonal In (space group I4/mmm) and O₂ molecules.", "Magnetism: no moments survive from a start with parallel spins.", "Band gap (PBE): 1.82 eV, indirect, from a point near k = (0, 0.22, 0.5) to Γ. The least direct gap is 1.87 eV, at Γ. Here k is in the reciprocal axes of the conventional cell."]}, "run_times": {"this_calculation": ["PBE single point, 2 runs (28 atoms): 20 s (24 k-points, spin-polarised) and 25 s (108 k-points) on 4 vCPUs (AMD EPYC).", "PBE relaxation (28 atoms, 24 k-points, 6 steps): 18 s on 4 vCPUs (AMD EPYC).", "PBE single point with band energies (28 atoms, 24 k-points, bands at 71 k-points): 11 s on 16 vCPUs (AMD EPYC).", "PBE single point with band energies (28 atoms, 24 k-points, bands at 28 k-points): 17 s on 4 vCPUs (AMD EPYC).", "Together these used 8.3 vCPU-minutes."]}}